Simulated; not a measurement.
{"formula": "Co7Pt3", "space_group": "C2/m", "property": "magnetic ground state among collinear orders", "method": {"name": "r²SCAN", "program": "dft", "known_error": "On metals of V to Ni other than oxides and halides in our tests, it told rightly whether a magnet has a net moment or is an antiferromagnet in 82 of 96, made strong magnets' net moments 14% too large on average, and gave moments to 13 of 22 that have no magnetic order. Its competing phases and elements may have used one too. Put on one zero, their energies agreed within 0.13 meV per atom in nine of ten, but about one magnetic run in fifty ended in another state."}, "notes": ["The moments are spins alone, and a site's is that within a sphere whose radius is about 0.4 of its atom's shortest bond.", "A label such as Co1 counts that element's sites, in the structure's order.", "The values with spin–orbit coupling rest on a further run, with no atom moved and the spins started along c. All the others leave it out.", "Moments that are too large can reverse the polarisation's sign, as they do in iron.", "r²SCAN puts the magnetic metals Cr, Fe and Co too low in energy beside many of their compounds, so one that has been made can seem unstable, most of all where that element is among its competing phases.", "In our tests r²SCAN made most magnetic metals' net moments too large, a few by over half. A weak moment can be several times too large, and even a large one may not be real."], "caution": "Some of these results are doubtful; see the notes after them.", "structure": {"cell": {"a": 13.283, "b": 3.695, "c": 5.198, "beta": 102.73}, "sites": [["Co", "2a", 0, 0, 0], ["Co", "4i", 0.2, 0, 0.5956], ["Co", "4i", 0.4005, 0, 0.6997], ["Co", "4i", 0.4052, 0, 0.1948], ["Pt", "2c", 0, 0, 0.5], ["Pt", "4i", 0.1969, 0, 0.1068]], "relaxed_in": "r²SCAN", "starting_structure": "a calculated one from the Alexandria database"}, "values": {"magnetic_order": "ferromagnetic", "kind_of_order_is_decided_in_this_method": true, "net_moment_μB_per_formula_unit": 15.03, "magnetisation_T": 1.41, "site_moments_μB": {"Co1": 2.1, "Co2": 2.15, "Co3": 2.05, "Co4": 2.15, "Pt1": 0.35, "Pt2": 0.36}, "spin_polarisation_at_fermi_level_percent": -65, "with_spin_orbit": {"sizes_of_spin_moments_μB": {"Co": {"from": 2.04, "to": 2.14}, "Pt": 0.36}, "net_spin_moment_μB_per_formula_unit": 14.97}, "without_it_on_the_same_k_points": {"sizes_of_spin_moments_μB": {"Co": {"from": 2.05, "to": 2.15}, "Pt": 0.36}, "net_spin_moment_μB_per_formula_unit": 15.0}, "list_of_orders": [{"order": "parallel spins", "energy_meV_per_magnetic_atom": 0}, {"order": "spins opposed in none of the Co3–Co4 pairs at 2.52 Å, none of the Co1–Co4 pairs at 2.57 Å, none of the Co2–Co3 pairs at 2.58 Å, all of the Co2–Co2 pairs at 2.60 Å and none of the Co3–Co4 pairs at 2.64 Å", "energy_meV_per_magnetic_atom": 93}, {"order": "spins opposed in none of the Co3–Co4 pairs at 2.52 Å, none of the Co1–Co4 pairs at 2.57 Å, none of the Co2–Co3 pairs at 2.58 Å, none of the Co2–Co2 pairs at 2.60 Å and all of the Co3–Co4 pairs at 2.64 Å", "energy_meV_per_magnetic_atom": 123}, {"order": "spins opposed in all of the Co3–Co4 pairs at 2.52 Å, all of the Co1–Co4 pairs at 2.57 Å, none of the Co2–Co3 pairs at 2.58 Å, none of the Co2–Co2 pairs at 2.60 Å and none of the Co3–Co4 pairs at 2.64 Å", "energy_meV_per_magnetic_atom": 178}]}, "ground_state": {"method": "r²SCAN", "program": "dft", "energy_above_hull_meV_per_atom": 41}, "notes_on_the_results": {"notes": ["By their coarse meshes of k-points, the list's energies can be several meV off.", "The polarisation is averaged over about 0.1 eV, and is negative since it favours the minority spin.", "This is the lowest state found from 38 collinear starts. The list's distances and energies, per Co, are from rougher runs with fewer k-points, on the structure relaxed from parallel spins. With the two compared states relaxed and with the full k-points, the best other state lies 75 meV per Co higher. The list leaves out further states, from +139 up."]}}